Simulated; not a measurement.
{"material": "amorphous Ga₂₁Te₇₉", "family": "infrared chalcogenide glasses", "design": {"base": "Te", "second": "Ga", "second_percent": 21, "third": null, "third_percent": 0, "fourth": null, "fourth_percent": 0}, "nominal_atomic_percent": {"Ga": 21.0, "Te": 79.0}, "method": "One cell of this glass. A learned potential (a NEP) made a melt of about 100 atoms at 1400 K. The DFT code then cooled it on r²SCAN+rVV10's own forces, from 1200 to 300 K at 14 K/ps under 0.3 GPa, at Γ, with large-core PAW datasets, a cutoff of 300 eV, a smearing of 0.15 eV, steps of 12 fs and a loose convergence of the electrons. It then relaxed the atoms and the volume at 0 K, with its usual datasets. One cell's values scatter about the glass's. The load was chosen to bring six trial glasses near their measured densities when a learned potential cooled them. So fast a quench leaves more disorder than a real glass has, and the composition may really crystallise or unmix. The DFT code calculated the cells in r²SCAN+rVV10 at Γ, without spin. A cell counts as relaxed if no force is over 0.15 eV/Å. A learned potential proposes how the ions follow a strain or a field, and directions in which it slides are pinned. That can leave one cell's modulus a fifth too high. The moduli are Voigt's averages, an upper bound. Neighbours are counted within 0.4 Å of the sum of their covalent radii but not across four-membered rings, and their means are over the atoms. The mean bond length averages each kind of bond's median. The formation energy is from the elements' crystals, in the same build and at the same cutoff but on their own k-meshes, with no correction. The electrons' responses are plain r²SCAN's. ε∞ and the Born charges are by perturbation theory, on a shifted 2×2×2 mesh. The spectrum is the DFT code's, of independent electrons on a 2×2×2 mesh, with the empty bands raised by HSE06's shift. Tauc's line is fitted where α is 100,000 to 400,000 per cm. The index is at 1550 nm, from that spectrum alone. The index leaves out the defects' absorption, below the Tauc gap or under 0.25 eV in r²SCAN. From that cut up to the foot of the range of Tauc's fit, or to 0.2 eV above the cut if that is higher, ε₂ is capped by a curve of Tauc's form, (1 − cut/E)², which is scaled to meet the spectrum there, so that ε₂ falls to zero with no step. That shape is a choice. The cut, and the share of ε₂ that the cap keeps, are the whole glass's. A nearly gapless cell's index can be a fifth from the others'.", "check_against_measurements": "None of these values has been checked against measurements.", "atoms_in_the_cell": {"Ga": 22, "Te": 82}, "density_g_per_cm3": 5.417, "youngs_modulus_gpa": null, "mean_coordination": 2.865, "mean_bond_length_angstrom": 2.738, "formation_energy_ev_per_atom": -0.095, "static_dielectric_constant": 25.334, "refractive_index": 3.853, "tauc_gap_ev": 0.863, "bulk_modulus_gpa": null, "shear_modulus_gpa": null, "electronic_dielectric_constant": 13.476, "hse06_gap_between_levels_at_gamma_ev": 1.025, "failures": [], "structure_relaxed_by_dft": {"cubic_cell_side_angstrom": 15.435, "positions_angstrom": {"Ga": [[10.301, 7.208, 3.564], [2.524, 8.649, 0.931], [9.809, 0.841, 3.979], [4.64, 2.342, 6.952], [1.967, 1.998, 11.911], [4.78, 4.273, 3.519], [0.284, 11.293, 3.047], [0.508, 14.448, 10.65], [6.045, 7.424, 5.236], [1.364, 14.819, 4.171], [5.443, 7.869, 9.049], [7.8, 11.05, 11.286], [2.488, 5.259, 9.099], [14.353, 3.035, 9.984], [6.53, 5.666, 8.926], [0.923, 1.738, 4.447], [3.39, 14.555, 13.662], [7.634, 3.837, 12.279], [7.241, 7.494, 12.31], [9.172, 1.931, 15.267], [13.953, 11.008, 10.879], [8.166, 5.315, 0.948]], "Te": [[7.582, 5.624, 6.418], [8.114, 13.098, 1.478], [14.008, 3.803, 7.476], [9.784, 4.748, 2.881], [2.812, 7.785, 9.443], [9.62, 0.244, 13.376], [4.627, 13.757, 11.501], [1.113, 4.972, 6.796], [12.597, 9.658, 9.13], [14.131, 6.275, 14.388], [7.233, 0.428, 3.54], [2.427, 10.825, 4.53], [5.763, 9.435, 11.152], [5.651, 5.486, 12.667], [10.7, 14.079, 5.161], [4.228, 9.756, 2.616], [13.569, 11.309, 4.596], [5.433, 11.092, 15.27], [12.308, 3.612, 11.537], [11.333, 7.453, 6.013], [11.98, 12.677, 1.188], [12.258, 15.148, 15.398], [10.284, 13.685, 9.992], [9.84, 1.028, 9.359], [12.178, 12.599, 8.35], [13.344, 14.118, 3.807], [11.574, 7.348, 15.076], [6.768, 12.702, 13.178], [2.909, 2.562, 2.817], [9.067, 12.12, 3.856], [11.087, 1.655, 1.676], [3.806, 6.462, 4.432], [6.734, 7.481, 1.177], [8.345, 8.79, 14.337], [8.837, 9.14, 6.591], [1.32, 2.216, 0.086], [3.902, 13.331, 0.512], [2.683, 0.295, 10.05], [3.448, 13.577, 7.334], [7.31, 1.227, 12.087], [8.672, 4.492, 9.918], [12.607, 6.313, 11.976], [3.744, 1.76, 13.843], [0.062, 9.32, 1.385], [5.929, 9.449, 6.942], [5.831, 4.055, 0.998], [3.938, 15.295, 3.696], [3.663, 9.229, 14.073], [9.318, 7.295, 10.681], [2.392, 6.05, 0.473], [0.305, 7.993, 7.081], [4.839, 12.812, 5.025], [6.736, 1.401, 0.755], [9.95, 9.864, 12.119], [15.39, 9.421, 12.646], [4.665, 3.778, 9.196], [9.839, 11.813, 15.118], [7.938, 8.593, 3.72], [7.23, 14.372, 6.128], [7.923, 12.467, 9.124], [14.074, 2.957, 4.215], [2.126, 11.146, 11.962], [14.157, 7.255, 9.456], [0.954, 13.182, 6.225], [6.053, 0.439, 8.09], [6.521, 3.261, 5.26], [9.419, 4.354, 14.233], [15.176, 1.269, 13.317], [0.342, 13.711, 2.033], [11.742, 8.72, 1.991], [0.997, 4.32, 11.12], [0.662, 12.028, 9.652], [13.881, 8.098, 4.903], [0.04, 5.947, 1.949], [10.391, 2.791, 5.613], [1.999, 2.134, 6.86], [13.96, 10.985, 14.533], [14.311, 3.441, 1.465], [12.762, 12.639, 12.511], [13.831, 0.437, 10.24], [0.749, 14.032, 13.314], [11.861, 1.338, 7.473]]}}, "notes_on_the_results": {"why_null": "Values of youngs_modulus_gpa, bulk_modulus_gpa and shear_modulus_gpa that aren't known to be sound are left out."}, "run_times": ["melt and quench on a learned NEP in LAMMPS, and an anneal on PET-MAD-S 1.6, of which only 4 hot melts are used here, 6 runs (97 to 104 atoms): 802 to 1,197 s each on 4 vCPUs (AMD EPYC).", "r²SCAN+rVV10 dynamics in the DFT code, for one of a quench's four stages, 16 runs (97 to 104 atoms): 160 to 202 s each on one H100.", "r²SCAN+rVV10 relaxation, 4 runs (97 to 104 atoms): 118 to 466 s each on 8 vCPUs (AMD EPYC, Intel Xeon).", "r²SCAN optical spectrum and HSE06 levels in the DFT code, 4 runs (97 to 104 atoms): 131 to 295 s each on 16 vCPUs (AMD EPYC, Intel Xeon).", "r²SCAN+rVV10 elastic constants in the DFT code, with the ions' moves proposed by the learned potential PET-MAD-S 1.6, 4 runs (97 to 104 atoms): 211 to 283 s each on 16 vCPUs (AMD EPYC, Intel Xeon).", "r²SCAN response to a field in the DFT code, 3 runs (97 to 104 atoms): 24 to 29 s each on one H100.", "r²SCAN+rVV10 force constants in the DFT code, along moves proposed by the learned potential PET-MAD-S 1.6, 3 runs (97 to 104 atoms): 123 to 371 s each on 16 vCPUs (AMD EPYC, Intel Xeon)."]}